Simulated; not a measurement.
{"film": "amorphous InGaZnO₄", "defect": "one added H", "series": "Added H atoms in amorphous InGaZnO₄, from site to site", "method": "Plane-wave PAW DFT in our DFT code, at the one k-point (¼, ¼, ¼) and at the film's own fixed lattice. r²SCAN found the structures, with the middle of a smooth cutoff at 330 eV in the searches and then at 540 eV. HSE06, DD-PBE0 and HISS are single points at those structures, at 510 eV. DD-PBE0 has 1/ε∞ = 0.276 of exact exchange, by the film's calculated ε∞, and HISS is a double range-separated hybrid. An even number of electrons was relaxed without spin, and then tested for a lower magnetic state in r²SCAN, but in the hybrids only at saddles with a narrow gap. \"HSE06, relaxed\" is no single point, but has each structure converged again in HSE06. At each charge DFT relaxed starting structures about the site, and for a full shell that stayed there a learned potential proposed more. The lowest form at the site was taken, which needn't be the lowest in the cell. Where hops were searched, it then settled, step by step, into any lower minimum that it reaches with its electrons kept, either over less than 0.2 eV or, if that minimum is no hop away, by a way no higher than its lowest hop. Values are for the settled form unless they say otherwise. H was searched throughout one sphere, of radius 3.5 Å about an O, so its forms lie at different places. At +1 it's a hydroxyl. At −1 it was searched as H⁻ on metal, and separately as a hydroxyl beside two electrons that metals trap within 4.2 Å of the H, and a level takes the lower of those in each method unless it says otherwise. That second search mostly began by drawing two metals together as the O between them made way. It had no learned potential, hops or settling, so how fast its form arises is unknown, and charge 0 wasn't started from it. A formation energy has the Fermi level at the conduction edge, counts O from ½O₂ and H from ½H₂ at rest, and has Kumagai and Oba's correction for a charge's images. A level (q/q′) is the Fermi level at which those charges tie. Levels are counted from the same method's conduction edge in the perfect cell, with its atoms at rest, so a negative one is in the gap and a positive one in the band. That edge is at Γ, from a 2×2×2 mesh. Electrons that spread over more than a quarter of the atoms are the band's, and give no value. Atoms' shares and charges, lengths and harmonic wavenumbers are r²SCAN's. A free energy adds the ideal gas and three modes for each atom that comes or goes, and no other change in the film's vibrations or edges. To see whether the glass itself had relaxed, each full shell's form was undone, with any missing O put back in the best of up to 25 holes. A form one hop away wasn't, and may include such a gain. It's the end of one of the lowest few hops, and others may end lower. In, Ga and Zn count as bonded to O within 2.65, 2.35 and 2.5 Å, and to H within 2.45, 2.2 and 2.25. A bond to O is broken or made if it passes that by 0.15 Å on both sides. Coordinates are in Å from the O, the vacant site, the H or the middle of two H.", "film's_making": "The film is modelled by 8 cubic, periodic and stoichiometric cells of 168 atoms, with no surface and no hydrogen of their own. A learned potential cooled each from a melt, at 10 K/ps from 1,900 to 700 K, at no pressure. r²SCAN relaxed the cells to zero pressure, though a cube keeps a shear stress of about 1 GPa, and aged them: it put a vacancy (neutral, and +2) or a proton at each O, or a hydride beside each metal atom, relaxed, undid that and relaxed again, and kept any form that was over 0.04 eV lower with no O–O or metal–metal bond. A wider search can still find lower ones. A sputtered or ALD film isn't made so, and its structure may differ.", "known_errors": "At 34 sites r²SCAN's search was repeated with twice the effort and another seed. Of their 60 forms, 49 kept their energy within 0.05 eV. Seven came out lower, by up to 0.4 eV (about 30% of r²SCAN's gap), and four higher, by up to 0.75. Forms in five compositions were relaxed again in cells eight times as large, in r²SCAN at the lower cutoff and with no new search. Some bare vacancies then gave their electrons to the band, and fell by 0.4 to 1.5 eV (30% of r²SCAN's gap or more), so the small cell can hold forms that a film wouldn't. They were all three neutral ones whose filled level lay within 0.3 eV of the conduction edge, three of 13 from there to 0.7, and seven of nine at +1 within 0.6, but none of 13 deeper forms. With electrons kept at the defect, 39 levels moved by 0.05 eV (root mean square; 4% of that gap), and 81 formation energies by 0.06, but 20 others, in which more than five atoms move over 0.5 Å, by 0.18 (15%). At the same structures, 16 r²SCAN levels differed in VASP by 0.04 eV, and 40 formation energies by 0.07 (root mean squares; 3 and 5% of the gap). From each method's conduction edge, 29 levels lay on average 0.57 eV higher in r²SCAN than in the RPA with G₀W₀'s edge, and 0.40 higher in HSE06 (19 and 14% of G₀W₀'s gap). DD-PBE0's and HISS's differed from the RPA's by 2 and 5% of it (root mean squares), though their gaps are 17% wider. Those tests were made before the hydroxyl was searched at −1. With about twice the starts its energy stayed within 0.05 eV at 17 of 24 sites, fell at six, by up to 0.3 eV (about 25% of r²SCAN's gap), and rose at one, by 0.4. A site then also starts from the whole cell's other minima, which lowered about one in eight, by a median of 0.3 eV and up to 1.2. Others may be missed by as much. In cells eight times as large, 20 forms with two electrons trapped beside one H were relaxed again too. Five of the nine whose filled level lay over r²SCAN's conduction edge or within 0.3 eV of it gave them to the band, but none of 11 deeper ones. With their electrons kept, their levels moved by 0.05 eV (root mean square; 3% of r²SCAN's gap). With the hydroxyl, 13 r²SCAN levels differed in VASP by 0.02 eV (2% of the gap), and 11 lay on average 0.57 eV over the RPA's, HSE06's 0.36 over, DD-PBE0's 0.04 under and HISS's 0.06 over (19, 12, 1 and 2% of G₀W₀'s gap). The correction for images puts its whole charge at the H, which by a model of two point charges lowers its level by about 0.02 eV.", "lab_check": "We found no measured thermodynamic level or formation energy of this defect in an amorphous film, so those and their trends with composition are unchecked. r²SCAN and HSE06 make H a shallow donor in crystalline ZnO, In₂O₃ and β-Ga₂O₃, as H or muonium is observed to be, while DD-PBE0 and HISS put its (+1/−1) level 0.3 eV under β-Ga₂O₃'s conduction edge. In dense amorphous InGaZnO₄ each method makes the lowest H⁺ stabler than the lowest H⁻ up to the conduction edge, in all eight cells, and in HSE06 no neutral atom was stable at any of 58 sites, as measured carriers and muons imply. A hydroxyl beside two trapped electrons, which was searched after that check, is stabler than the cell's lowest H⁺ at the edge in one of them in DD-PBE0 and HISS, and in none in r²SCAN or HSE06. With no bar set, H⁻'s filled level there (at the 50 or so sites where it stood out from the valence band) was on average 27% shallower in HSE06 than a measured state that grows with H but may be OH's, and 3 to 6% deeper in HISS and DD-PBE0. Five of hydrogen's harmonic wavenumbers in crystalline ZnO and In₂O₃ were 5.3% from measured ones in r²SCAN (root mean square, with the stretches' anharmonicity taken out), which just misses our bar of 5%. HSE06's gap of amorphous InGaZnO₄ is 21% under measured ones, and DD-PBE0's and HISS's are 8 to 9% over.", "cell": {"atoms": "In24 Ga24 Zn24 O96", "side_Å": 12.92, "film's_density_g/cm³": 5.84}, "site": "cell 3, site 145, an O that was chosen at random, apart from its cell's others", "cell's_gap_eV": {"r²SCAN": 1.26, "HSE06": 2.38, "DD-PBE0": 3.33, "HISS": 3.27, "HSE06, relaxed": 2.4}, "calculated_static_permittivity_in_the_correction": 13.1, "charges": [{"charge": "+1", "starting_structures": "59, of which 13 went to another place or bonding", "hydrogen_is": "a hydroxyl", "hydrogen": [{"nearest_O_Å": 0.978, "next_O_Å": 2.25, "between_those_O_Å": 3.1, "nearest_O's_metals": "Ga at 1.93 Å (4 O), Ga at 1.95 Å (5 O)", "Bader_charge_e": 0.62}], "from_the_chosen_site_Å": 1.19, "film's_change": {"furthest_move": "O by 0.50 Å", "bonds_broken": "1 In–O and 1 Zn–O", "bonds_made": "1 Ga–O"}, "atoms_within_3.5_Å_xyz": "H 0.00 0.00 0.00; O -0.66 0.28 0.67; O 1.81 0.62 -1.18; O 1.11 -1.95 -0.60; Ga 0.38 1.21 2.01; Ga -1.80 -1.20 1.22; Zn -0.58 -2.06 -1.68; O -0.23 -2.15 2.02; O 2.18 1.13 1.72; Ga 0.89 0.99 -2.71; Ga 2.69 -1.11 -1.16; O -1.77 -2.61 -0.04; O 0.08 -0.65 -3.14; Ga 1.15 -2.87 0.98; O -2.52 -0.83 -1.99; O -0.03 2.96 1.58; O -0.06 2.52 -2.27; Zn -1.93 2.78 0.63", "H's_wavenumbers_cm⁻¹": [3531, 1056, 659], "formation_energy_eV": {"r²SCAN": -0.86, "HSE06": -0.68, "DD-PBE0": -0.29, "HISS": -0.37, "HSE06, relaxed": -0.6}, "of_which_the_images'_correction_in_r²SCAN_eV": 0.11}, {"charge": "0", "searched_without": "any start from the hydroxyl beside trapped electrons, which with one electron may be a form too, and the lowest", "starting_structures": "2, of which 1 trapped their charge elsewhere in the film and 1 gave electrons to the conduction band", "no_form": "r²SCAN found none here, and the hybrids weren't tried."}, {"charge": "−1", "searched_as": "H⁻ on metal", "starting_structures": "45, of which 11 went to another place or bonding and 8 gave electrons to the conduction band", "hydrogen_is": "H on metal", "hydrogen": [{"nearest_O_Å": 2.64, "its_metals": "Ga at 1.60 Å (3 O), Zn at 1.77 Å (3 O)", "Bader_charge_e": -0.43}], "from_the_chosen_site_Å": 3.16, "film's_change": {"furthest_move": "O by 1.83 Å", "move_over_0.5_Å": "1 O and 1 Zn", "bonds_broken": "1 Ga–O and 1 Zn–O", "bonds_made": "1 In–O and 1 Ga–O"}, "atoms_within_3.5_Å_xyz": "H 0.00 0.00 0.00; Ga 1.17 -0.98 -0.47; Zn -1.04 0.94 -1.08; O 0.08 2.45 -0.97; O 2.28 -1.18 0.93; O -1.58 -0.62 -2.28; O 0.47 -2.64 -0.96; Zn 1.35 2.52 0.41; O -2.66 0.62 1.27; O 2.26 -0.72 -1.98; O -0.51 -1.30 2.82; Zn -1.43 0.63 2.75; Zn -1.45 -2.51 -1.58; O -2.27 -2.59 0.10", "H's_wavenumbers_cm⁻¹": [1775, 942, 585], "formation_energy_eV": {"r²SCAN": 1.41, "HSE06": 1.31, "DD-PBE0": 0.89, "HISS": 0.89}, "of_which_the_images'_correction_in_r²SCAN_eV": 0.12, "a_lower_form_one_hop_away": {"hop": "from H on metal to a hydroxyl", "barrier_in_r²SCAN_eV": 1.21, "formation_energy_eV": {"r²SCAN": 1.13, "HSE06": 1.03, "DD-PBE0": 0.65, "HISS": 0.84, "HSE06, relaxed": 0.99}}, "to_add_for_a_free_energy_eV": {"for its H, against 0.05 bar of H₂": {"100 °C": 0.32}}}, {"charge": "−1", "searched_as": "a hydroxyl beside two trapped electrons", "starting_structures": "92, of which 12 went to another place or bonding, 39 gave electrons to the conduction band and 3 trapped their charge elsewhere in the film", "hydrogen_is": "a hydroxyl", "hydrogen": [{"nearest_O_Å": 0.976, "next_O_Å": 2.19, "between_those_O_Å": 2.98, "nearest_O's_metals": "Ga at 1.95 Å (4 O), Ga at 1.95 Å (5 O)", "Bader_charge_e": 0.61}], "trapped_electrons": {"of_the_highest_filled_level": "Ga with 3 O has 21% (and gains 0.73 e), Zn with 3 O has 18% (and gains 0.45 e)", "closest_of_those_metals": "Ga–Zn at 2.48 Å, against 3.02 in the perfect film"}, "from_the_chosen_site_Å": 1.16, "film's_change": {"furthest_move": "O by 2.12 Å", "move_over_0.5_Å": "1 O, 2 Zn and 1 In", "bonds_broken": "1 In–O, 1 Ga–O and 2 Zn–O", "bonds_made": "2 Zn–O"}, "atoms_within_3.5_Å_xyz": "H 0.00 0.00 0.00; O -0.63 0.27 0.69; O 1.06 -1.83 -0.58; O 1.67 0.87 -1.32; Ga 0.43 1.18 2.05; Ga -1.74 -1.24 1.22; Zn -0.62 -2.08 -1.70; Ga 2.41 -0.83 -1.35; O 2.21 1.05 1.66; O -0.16 -2.18 2.02; Ga 0.52 1.14 -2.84; O -1.73 -2.68 -0.01; Ga 1.23 -2.82 0.95; O 0.13 -0.74 -3.14; O -2.47 -0.95 -2.01; Zn -1.78 2.87 0.68; O 0.08 2.97 1.85", "H's_wavenumbers_cm⁻¹": [3566, 1058, 603], "trapped_electrons'_Kohn–Sham_level_eV": {"r²SCAN": -0.66, "HSE06": -1.35, "DD-PBE0": -2.22, "HISS": -1.94, "HSE06, relaxed": -1.39}, "formation_energy_eV": {"r²SCAN": 0.2, "HSE06": 0.04, "DD-PBE0": -0.36, "HISS": -0.3, "HSE06, relaxed": 0.02}, "of_which_the_images'_correction_in_r²SCAN_eV": 0.09, "relaxed_at_+1,_in_r²SCAN_at_the_lower_cutoff": {"over_the_form_given_at_+1_eV": 0.0, "film's_furthest_atom_from_its_first_place_Å": 0.5}}], "level_(+1/−1)_from_the_conduction_edge_eV": {"r²SCAN": 0.53, "HSE06": 0.36, "DD-PBE0": -0.03, "HISS": 0.03, "HSE06, relaxed": 0.31}, "that_level_with_each_form_at_−1_eV": {"searched as H⁻ on metal": {"r²SCAN": 1.14, "HSE06": 0.99, "DD-PBE0": 0.59, "HISS": 0.63}, "searched as a hydroxyl beside two trapped electrons": {"r²SCAN": 0.53, "HSE06": 0.36, "DD-PBE0": -0.03, "HISS": 0.03, "HSE06, relaxed": 0.31}}, "that_level_with_the_lower_forms_one_hop_away_eV": {"r²SCAN": 0.53, "HSE06": 0.36, "DD-PBE0": -0.03, "HISS": 0.03, "HSE06, relaxed": 0.31}, "stable_charge_at_the_conduction_edge,_before_any_hop": {"r²SCAN": "+1", "HSE06": "+1", "DD-PBE0": "−1", "HISS": "+1", "HSE06, relaxed": "+1"}, "those_methods_agree_on_it": false, "notes": ["In the first form at −1, relaxing in HSE06 led to another structure, with a move of 0.7 Å, so that has no value."], "note_on_the_runs": "A run of rough relaxations has up to four, with the time of all and the steps of the longest.", "run_times": ["rough r²SCAN relaxations of a search, in our DFT code, 53 runs (168 to 169 atoms): 67 to 2,239 s each on 4 vCPUs (AMD EPYC, Intel Xeon).", "relaxations with a learned potential, and not DFT, 2 runs (169 atoms): 7 to 9 s each on one shared H100.", "rough r²SCAN relaxations of a search, in our DFT code, 4 runs (168 to 169 atoms): 41 to 175 s each on 8 vCPUs (AMD EPYC).", "r²SCAN relaxation and single point, in our DFT code, 6 runs (168 to 169 atoms): 182 to 571 s each on 8 vCPUs (AMD EPYC, Intel Xeon).", "single points in HSE06, DD-PBE0, HISS, with the search for lower states, in our DFT code, 3 runs (168 to 169 atoms): 38 to 56 s each on one H200.", "HSE06 relaxation and single point, in our DFT code, 3 runs (168 to 169 atoms): 21 to 26 s each on one H200.", "r²SCAN force constants by finite differences, in our DFT code, 3 runs (169 atoms): 273 to 463 s each on 8 vCPUs (AMD EPYC).", "the molecule H₂ in each method, in our DFT code (2 atoms): 114 s on 8 vCPUs (AMD EPYC).", "single points in HSE06, DD-PBE0, HISS, with the search for lower states, in our DFT code (169 atoms): 58 s on one H100.", "HSE06 relaxation and single point, in our DFT code (169 atoms): 37 s on one H100.", "single points in r²SCAN, HSE06, DD-PBE0, HISS, with the search for lower states, in our DFT code (168 atoms): 125 s on one H200.", "single points in HSE06, with the search for lower states, in our DFT code (168 atoms): 37 s on one H200."]}